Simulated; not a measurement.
{"formula": "LiScPaSe4", "space_group": "Imma", "property": "refractive index and optical absorption", "method": {"name": "r²SCAN+rVV10 by independent particles, moved to HSE06's gap, without excitons, local fields, phonons or spin–orbit coupling", "program": "dft", "known_error": "In our test on PbTe, whose gap spin–orbit coupling nearly closes, this method falsely made it a solar cell of 28% efficiency."}, "notes": ["Spin–orbit coupling, which is left out, splits a partly filled f shell, and may change the gap and this spectrum markedly.", "The onsets share the error of HSE06's gap. We have no test on such magnets, and in our tests on four magnetic dioxides of actinides HSE06 missed the measured gap by 0.3 eV on average.", "The remaining notes are on the crystal's structure and ground state.", "Few compounds of Pa have been made, so a missing competing phase is likelier than usual.", "A partly filled 5f shell has several states in r²SCAN, and a calculation can end in one that is up to 0.1 eV per atom above the lowest, with another gap and another ranking of the magnetic orders.", "r²SCAN puts the filled 5f levels of protactinium too high and the empty ones too low, so the real gap may be much wider than r²SCAN's.", "The ground state's band edges weren't searched for again with spin–orbit coupling, so its gap with that may be too wide. The ground state's two gaps alone don't show whether spin–orbit coupling has inverted the bands.", "With spin–orbit coupling a gap in r²SCAN+rVV10 is usually too narrow, unless the bands are inverted, so it needn't be nearer the real one than the gap without.", "r²SCAN+rVV10 can choose the wrong magnetic order, or give one to a crystal that really has none."], "caution": "Some of these results are doubtful; see the notes after them.", "values": {"refractive_index_at_long_wavelengths": 2.41, "electronic_permittivity": 5.79, "refractive_index_at_589_nm": 2.62, "refractive_index_at_589_nm_by_polarisation": {"along a": 2.52, "along b": 2.66, "along c": 2.67}, "birefringence_at_long_wavelengths": 0.025, "birefringence_at_589_nm": 0.154, "abbe_number": null, "onset_of_direct_absorption_at_1_per_μm_eV": 1.87, "onset_above_band_gap_eV": 0.12, "onset_of_direct_absorption_at_10_per_μm_eV": 3.81, "direct_absorption_at_589_nm_per_μm": 2.3, "efficiency_of_an_ideal_solar_cell_0.5_μm_thick_by_direct_absorption_percent": 21.5}, "structure": {"cell": {"a": 7.845, "b": 8.39, "c": 11.298}, "sites": [["Li", "4e", 0, 0.25, 0.6403], ["Sc", "4c", 0.25, 0.25, 0.25], ["Pa", "4a", 0, 0, 0], ["Se", "8h", 0, 0.0252, 0.2508], ["Se", "8i", 0.2483, 0.25, 0.0082]], "relaxed_in": "r²SCAN+rVV10", "starting_structure": "a calculated one from the Alexandria database"}, "ground_state": {"method": "r²SCAN+rVV10", "program": "dft", "energy_above_hull_meV_per_atom": 51, "magnetic_order": "antiferromagnetic"}, "notes_on_the_results": {"notes": ["Spin–orbit coupling takes much of r²SCAN+rVV10's gap, so this spectrum, which lacks it, may be far from the real one.", "Every transition is moved up by 1.37 eV, which makes the least direct gap 1.75 eV, as in HSE06. That is also its band gap, to within 0.02 eV.", "The transition across r²SCAN+rVV10's least direct gap is forbidden or nearly so: its Kane energy 2|p|²/m is under 0.01 eV. The first transition at that point whose mean Kane energy is 1 eV or more lies 2.19 eV higher.", "Some polarisation reaches 1 per μm at 1.81 eV, and at 2.11 eV all of them do, a spread of 0.30 eV. By axis, it is first reached at 1.81 eV along a, 2.08 eV along b and 2.11 eV along c.", "Up to 9 eV, the mean ε₂, smoothed by 0.1 eV, has peaks of 1.0 at 2.4 eV, 7.4 at 4.5 eV and 6.7 at 6.5 eV.", "Light of 589 nm lies above the direct gap, so the index there is the real part of a complex one, which we haven't tested and which can change fast with the wavelength. The mean index doesn't rise from 656 nm to 486, where it is 2.59 and 2.46, so it has no Abbe number.", "Sunlight (AM1.5G) offers 21.2 mA/cm² above the band gap of 1.74 eV, of which a film 500 nm thick on a mirror, with no reflection at its front, absorbs 16.2. With only the radiative loss of a perfect absorber with that gap, a film's efficiency would be 21.5%. That is as uncertain as the absorption near the edge.", "The shift exceeds the gap that it corrects, so the strength of the absorption near the edge is uncertain. Where that absorption is strong, the index is uncertain too, even at long wavelengths. In a magnet one shift for all transitions is crude, and those within an ion's own shell, which colour many such crystals, are missing. With Pa, spin–orbit coupling could lower the edge by anything from almost nothing to about 1.2 eV, and no value from this spectrum is corrected for that. If p, d or f levels of Pa form a band edge, spin–orbit coupling mixes them, which can brighten a weak or forbidden transition, though not one that parity forbids, and can shrink the spread between polarisations. r²SCAN+rVV10 misplaces the f levels of Pa, so the transitions from or to them are unreliable.", "The remaining notes are on the crystal's structure and ground state.", "The ground state's moments on protactinium are the spins alone, without the orbital moments that spin–orbit coupling brings. The real moments on protactinium, and their order, may be quite different, or they may vanish."]}, "run_times": {"this_property": ["HSE06 single point with band energies, 2 runs (28 atoms, 12 k-points, bands at 6 k-points, spin-polarised): 15 to 24 min each on 32 vCPUs (Intel Xeon).", "PBEsol+U single point, 2 runs (28 atoms, 4 k-points, spin-polarised): 39 to 75 s each on 4 vCPUs (Intel Xeon).", "PBEsol+U search for the lowest filling of the orbitals (28 atoms, 4 k-points, spin-polarised, light settings): 89 s on 4 vCPUs (Intel Xeon).", "r²SCAN+rVV10 single point with independent-particle optics, 2 runs (28 atoms, 64 k-points, spin-polarised): 4.0 min (1 k-point for the optics, 104 empty bands) and 89 min (201 empty bands, k·p interpolation between the k-points) on 16 vCPUs (Intel Xeon).", "Together these used 46 vCPU-hours."]}}